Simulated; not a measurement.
{"defect": "Si in place of Hf", "place": "0.8 Å into the amorphous HfO₂ from interface 2, amorphous InGa₃Zn₂O₈ over amorphous HfO₂", "stack": "amorphous HfO₂ on amorphous InGa₃Zn₂O₈", "series": ["an impurity on one Hf site of amorphous HfO₂ (at atom Hf169) in a stack of amorphous HfO₂ on amorphous InGa₃Zn₂O₈, by its element"], "model": "The clean cell has 260 atoms and is 11.0 × 11.0 Å in the plane. It repeats 14 Å of amorphous InGa₃Zn₂O₈ and 12 Å of amorphous HfO₂, with no vacuum. The periodic stack has 14 Å of amorphous InGa₃Zn₂O₈ and 12 Å of amorphous HfO₂, with two abrupt interfaces and no hydrogen. Both glasses were melted and quenched together, with walls to keep their cations from mixing, on the learned potential NEP89, and then annealed on the learned potential PET-MAD, while a restraint kept the layers from polarising along the normal. This one was chosen from 8 that r²SCAN relaxed, by their energies, gaps, built-in fields and odd coordinations. It was quenched as InGaZnO₄, and Ga then replaced half of the In, evenly in depth and on the sites with fewer neighbours. r²SCAN aged it by keeping whichever of 601 local disturbances lowered it, and relaxed its atoms and its period at a fixed area. The glass rearranged on that replacement, with atoms moving by up to 2.3 Å, so a site may have other neighbours than in the InGaZnO₄ stack. It is one model of many possible local structures.", "method": "Plane-wave PAW DFT in our DFT code, with waves that fade out about a cutoff of 510 eV and end at 561, the one k-point (¼, ¼, ¼) and 0.01 eV of Gaussian smearing. The meta-GGA r²SCAN and the screened hybrid HSE06 each relaxed all the atoms, at a fixed lattice. The learned potential PET-MAD, which knows no charge, relaxed 42 starts near this site and proposed 14 forms. Rough neutral single points, and then the relaxed states' orbitals, suggested which charges could be stable with the Fermi level between about -0.2 and 4.5 eV on HSE06's scale below. No charge past ±4 was tried, nor past ±2 in a cell that differs from the clean one only by an O atom or an added H. r²SCAN relaxed the likeliest forms, and some that were built by rule, with the charge 0 or −1. In each charge that it held, it also relaxed any new form among the lowest two that another learned potential found from those forms and 32 or more distortions. That search had two rounds, whose starts and forms are counted together, repeats included. The second had more and other distortions, and handed up to twice as many forms to r²SCAN. HSE06 relaxed the lowest of them and further starts, with the charge 0 or −1. Each charge's lowest state was then solved again, in every functional, with a free spin and a search for lower electronic states. A charge counts only if it stays at the defect. Its periodic images are removed by this study's own solution of Komsa and Pasquarello's model, with a Gaussian charge and a fitted dipole between layers of calculated permittivity, lined up at the far atoms. As a check, HSE06 relaxed each state again in a cell of twice the area, without that search. A layer's band edges are calculated apart, in the same functional on a k-mesh, and lined up by the potential at its inner atoms. They are the bulk material's, and lack a thin layer's confinement, though a monolayer's are those of the lone sheet. A crystal's have r²SCAN's shift from spin–orbit coupling, which nothing else has, and a glass's lie in the tails of its bands. No energy has vibrations or temperature.", "known_errors": "Against 10 measured levels of dangling bonds at Si and SiC under SiO₂, HSE06 was 0.58 eV off on average (28% of the gap). That failed our check, as it did no better between like cases than predicting no change. On Si its +1/0 levels were on average 0.31 eV too low (28%), and its 0/−1 levels 0.13 eV too high (12%). On SiC those of a C adatom over a second-layer C, which may not be the measured centre, were 2.01 eV too high (62%). Against 46 measured levels of main-group defects in bulk crystals, placed in the middle of such stacks' channels, HSE06 gave a value for 43, and was 0.13 eV off on average (7% of the gap). That missed our marks, but beat predicting no change between like cases. Against 24 measured levels of transition metals placed likewise, HSE06 was 0.18 eV off on average (13% of the gap). That passed our check. Against 9 measured levels in insulators, which are less surely assigned, HSE06 gave a value for 7, and was 0.54 eV off on average (8% of the insulator's calculated gap), mostly too low. That missed our marks, but beat predicting no change between like cases. Against 36 measured valence offsets at insulators, HSE06 was 0.73 eV off on average (36% of their size), mostly too low. That missed our marks, but beat predicting no change between like cases. HSE06's isotropic hyperfine couplings were a median of 22% from 9 measured ones. That missed our marks, but beat predicting no change between like cases. A 4×4 k-mesh moved r²SCAN's formation energies of seven defects by up to 0.03 eV (about 1%) in a stack on Si that is 12 Å wide, and a Si vacancy's by 0.18 eV (about 5%) in one of 11 Å. The search for forms had one round unless the method says two, and it can miss a lower one, above all in a glass. After one round, a harder search put some charge over 0.1 eV lower in r²SCAN in 18 of 70 random defects, by 0.55 eV on average (19% of those formation energies) and up to 1.3. After two, a third round did so in 8 of 50 others, by 0.47 eV on average (23% of those formation energies) and up to 1.0. A state with fewer than two unpaired electrons had our DFT code's light search for lower electronic states, and its standard one lowered none of 180 such states. In 139 defects, VASP's r²SCAN levels on the same structures differed by 0.02 eV on average (0.8% of the first layer's HSE06 gap).", "notes": ["None of the other charges that were tried gave HSE06 a deep level in that range. This cell can't show a shallow level.", "The defect may have further levels in its own layer's wider gap, since a charge whose orbital lies in the bands of amorphous InGa₃Zn₂O₈ can't be kept on it here.", "In HSE06 the valence band of amorphous HfO₂ reaches into the gap of amorphous InGa₃Zn₂O₈, to 0.07 eV, so a level or a Fermi level under that lies in that band."], "conventions": "Edges, levels and orbitals count from each functional's own valence edge of amorphous InGa₃Zn₂O₈, where that layer comes nearest to the defect. A formation energy has the Fermi level there, and exchanges atoms with Si and hcp Hf. A solid element has its r²SCAN structure, a dense k-mesh, and no spin unless it's Cr, Mn, Fe, Co or Ni. A hybrid's energy for a metal is a doubtful zero, as the program often warned there of an unstable state, and its search lowered Co and Ni by 0.1 to 0.3 eV an atom. Atoms keep their numbers in the clean stack. The near atoms' places count from the defect's centre, with z across the layers. Each is at its periodic image nearest that, so a bond may cross the cell's edge. An IAO charge is an atom's charge in our DFT code's intrinsic atomic orbitals.", "the_site_in_the_clean_stack_in_HSE06": {"atoms": [{"atom": "Hf169", "bonds_angstrom": ["O 1.991", "O 2.019", "O 2.087", "O 2.107", "O 2.166", "O 2.169"], "iao_charge": 1.53}]}, "band_edges_eV": {"HSE06": {"amorphous InGa₃Zn₂O₈": {"valence": 0.0, "conduction": 2.86}, "amorphous HfO₂": {"valence": 0.07, "conduction": 5.62}}, "HISS": {"amorphous InGa₃Zn₂O₈": {"valence": 0.0, "conduction": 3.81}, "amorphous HfO₂": {"valence": 0.14, "conduction": 6.49}}, "TASK": {"amorphous InGa₃Zn₂O₈": {"valence": 0.0, "conduction": 2.71}, "amorphous HfO₂": {"valence": -0.08, "conduction": 5.23}}, "r²SCAN": {"amorphous InGa₃Zn₂O₈": {"valence": 0.0, "conduction": 1.71}, "amorphous HfO₂": {"valence": -0.07, "conduction": 4.37}}}, "lowest held charges as the Fermi level rises through the gap of amorphous InGa₃Zn₂O₈": {"HSE06": ["0"], "HISS": ["0"], "TASK": ["0"], "r²SCAN": ["0"]}, "charge_states": [{"charge": "0", "formation_energy_eV": {"HSE06": 3.04, "HISS": 3.3, "r²SCAN": 3.25}, "in_HSE06": {"net_spin_moment_mu_B": 0, "atoms": [{"atom": "Si261", "bonds_angstrom": {"O186": 1.727, "O244": 1.734, "O98": 1.744, "O94": 1.75, "O86": 1.887}, "iao_charge": 1.64}, {"atom": "Zn49", "bonds_angstrom": {"O228": 1.952, "O96": 1.966, "O110": 1.984}, "bond_angles_degrees": [116.6, 117.7, 121.3], "iao_charge": 1.48, "iao_charge_in_the_clean_stack": 1.47}, {"atom": "O98", "bonds_angstrom": {"Si261": 1.744, "In38": 2.109, "Hf148": 2.299}, "bond_angles_degrees": [89.5, 116.5, 136.9], "iao_charge": -0.92, "iao_charge_in_the_clean_stack": -0.99}, {"atom": "O125", "bonds_angstrom": {"Hf162": 2.02, "Zn50": 2.042, "In39": 2.146}, "bond_angles_degrees": [93.4, 117.2, 130.2], "iao_charge": -0.93, "iao_charge_in_the_clean_stack": -0.94}, {"atom": "Hf155", "bonds_angstrom": {"O256": 1.998, "O189": 2.051, "O230": 2.104, "O106": 2.176, "O192": 2.239, "O186": 2.24}, "iao_charge": 1.56, "iao_charge_in_the_clean_stack": 1.55}], "new_bonds_angstrom": {"O86–Si261": 1.89, "O94–Si261": 1.75, "O98–Si261": 1.74, "O186–Si261": 1.73, "O244–Si261": 1.73}, "broken_bonds_angstrom": {"Zn49–O98": 3.19, "O125–Hf155": 2.98}, "largest_move_of_a_host_atom_angstrom": {"within 5 Å": 0.65, "beyond": 0.32}, "included_correction_for_periodic_images_eV": 0.0, "near_atoms_angstrom": {"Si261": [0.0, 0.0, 0.0], "O186": [1.27, 0.91, 0.75], "O244": [-0.37, 1.35, -1.03], "O98": [-0.24, -1.2, 1.25], "O94": [0.99, -1.21, -0.78], "O86": [-1.5, -0.84, -0.77], "O62": [-1.34, 1.24, 1.7], "Hf148": [-0.59, -2.79, -0.38], "Zn53": [2.39, -1.81, 0.65], "O189": [2.3, 1.34, -1.82], "In38": [-1.21, -0.55, 3.0], "O208": [0.6, -0.25, -3.25], "Zn44": [2.19, 0.5, 2.5], "Hf141": [2.51, -0.7, -2.22], "Hf149": [-0.8, 3.32, -0.51], "Hf155": [2.68, 2.41, -0.11], "O67": [3.59, -0.5, -0.34], "O110": [2.37, -1.66, 2.55], "O256": [1.41, 3.92, -0.41], "O230": [2.89, 2.51, 1.98], "Zn49": [1.21, -2.99, 3.45], "O228": [-0.54, -2.39, 4.08], "O192": [4.85, 2.04, 0.33], "O106": [3.92, 3.28, -1.68], "Zn50": [2.54, 4.41, 2.43], "Hf162": [2.36, -5.11, -0.7], "O96": [1.56, -4.88, 3.04], "O125": [3.51, 5.13, 0.78], "In39": [5.06, -4.95, 1.94]}}, "change of HSE06's formation energy in a cell of twice the area, eV": -0.01, "higher_forms_without_the_electronic_search": {"HSE06": [{"eV_higher": 0.08, "net_spin_moment_mu_B": 0, "new_bonds_angstrom": {"O62–Si261": 1.82, "O67–Hf155": 2.82, "O86–Si261": 1.8, "O94–Si261": 1.79, "O186–Si261": 1.73, "O244–Si261": 1.66}, "broken_bonds_angstrom": {"Ga6–O93": 2.57, "Ga35–O62": 2.51, "In38–O123": 2.77, "O67–Hf145": 3.32, "O125–Hf155": 3.02}}], "r²SCAN": [{"eV_higher": 0.05, "net_spin_moment_mu_B": 0, "new_bonds_angstrom": {"O94–Si261": 1.71, "O98–Si261": 1.68, "O186–Si261": 1.66, "O244–Si261": 1.68}, "broken_bonds_angstrom": {"Zn49–O98": 3.31}}]}}], "to_add_to_HSE06's_formation_energies_eV": {"with Hf from amorphous HfO₂ that is in equilibrium with the element O": -10.39}, "charges_tried_and_not_held": {"HSE06": {"−1": "an electron lay in the stack's own empty states, wholly or in part"}, "r²SCAN": {"−1": "an electron lay in the stack's own empty states, wholly or in part"}}, "agreement_of_the_functionals": {"formation_energies_of_one_sign": "1 of 1"}, "run_times": ["r²SCAN relaxation in our DFT code (260 atoms): 227 s on 16 vCPUs (AMD EPYC).", "search of the defect's forms with the learned potential PET-MAD, 2 runs (260 atoms): 287 to 332 s each on 16 vCPUs (AMD EPYC).", "r²SCAN single point with a search for lower states in our DFT code (260 atoms): 201 s on 32 vCPUs (AMD EPYC).", "r²SCAN rough single points on the proposed forms in our DFT code, 3 runs (260 atoms): 262 to 318 s each on 16 vCPUs (AMD EPYC 9755, Intel Xeon 6975P-C).", "r²SCAN relaxation in our DFT code, 8 runs (260 atoms): 16 to 35 s each on one H100.", "relaxations with a learned potential, and not DFT, 2 runs (260 atoms): 9 to 18 s each on one shared H100.", "r²SCAN single point with a search for lower states in our DFT code (260 atoms): 20 s on one H100.", "HSE06 relaxation in our DFT code (260 atoms): 405 s on 32 vCPUs (AMD EPYC).", "HSE06 single point with a search for lower states in our DFT code (260 atoms): 1,134 s on 32 vCPUs (AMD EPYC).", "HSE06 relaxation in our DFT code, 4 runs (260 to 520 atoms): 27 to 65 s each on one H100.", "HSE06 single point with a search for lower states in our DFT code (260 atoms): 63 s on one H100.", "HISS single point with a search for lower states in our DFT code (260 atoms): 91 s on one H100.", "HISS single point with a search for lower states in our DFT code (260 atoms): 1,857 s on 32 vCPUs (Intel Xeon).", "TASK single point with a search for lower states in our DFT code (260 atoms): 20 s on one H100.", "TASK single point with a search for lower states in our DFT code (260 atoms): 219 s on 32 vCPUs (AMD EPYC).", "HSE06 relaxation in our DFT code (520 atoms): 54 s on one H200."]}